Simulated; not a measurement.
{"formula": "Ni5AlSb", "space_group": "P4/mmm", "property": "Mössbauer parameters", "of": {"nucleus": "121Sb"}, "method": {"name": "r²SCAN", "program": "dft", "known_error": "In our tests its isomer shifts missed 16 measured ones by 0.5 mm/s on average, and its quadrupole couplings missed 83 measured ones of various elements, three of them Sb's, by 10% in the median."}, "notes": ["The parameters are for atoms at rest. Velocities are for the γ ray of 37.13 keV. The coupling is eQVzz, for the ground level's tabulated quadrupole moment Q of −543 mb (Stone, IAEA, INDC(NDS)-0833, 2021).", "The isomer shift is against InSb, from the density at the nucleus by a straight line that is fitted to the measured shifts of 16 sites. In our tests that line put InSb itself at +0.47 mm/s, and not at zero. How well it ranks similar crystals hasn't been tested.", "Spin–orbit coupling is left out, which can move the gradients at and beside Sb. In our tests it moved some heavy elements' by next to nothing, and Bi's in Bi₂Se₃ by over half."], "structure": {"cell": {"a": 3.605, "c": 6.935}, "sites": [["Ni", "1a", 0, 0, 0], ["Ni", "4i", 0, 0.5, 0.2431], ["Al", "1c", 0.5, 0.5, 0], ["Sb", "1b", 0, 0, 0.5]], "relaxed_in": "r²SCAN", "starting_structure": "a calculated one from the Open Quantum Materials Database"}, "values": {"sites": {"Sb": {"isomer_shift_mm_per_s": 2.14, "quadrupole_coupling_mm_per_s": 3.03, "Vzz_1e21_V_per_m2": -6.92, "asymmetry": 0, "Vzz_axis": "along c"}}}, "ground_state": {"method": "r²SCAN", "program": "dft", "energy_above_hull_meV_per_atom": 49, "magnetic_order": "none"}, "notes_on_the_results": {"notes": ["By Löwdin's projections, Sb's valence shell holds 1.62 s and 3.68 p electrons, of which the p orbital along the axis of Vzz holds 1.27 electrons, and the two across it 1.21 each on average. These counts move charge from anions to cations, so they compare only between sites with like neighbours, and to about 0.03 electron. In our tests an imbalance of under 0.2 electron followed the gradient poorly. In a few test crystals an s electron was worth about −19 mm/s of shift, and a p electron +1."]}, "run_times": {"this_property": ["r²SCAN single point with electric field gradients (7 atoms, 4,096 k-points): 13 s on 16 vCPUs (AMD EPYC).", "r²SCAN single point with electric field gradients (7 atoms, 2,028 k-points): 25 s on 4 vCPUs (AMD EPYC).", "r²SCAN single point (7 atoms, 968 k-points): 17 s on 4 vCPUs (AMD EPYC).", "Together these used 6.3 vCPU-minutes."]}}